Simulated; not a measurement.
{"material": "amorphous SiO₂/largely crystalline HfO₂ with an oxide layer of 75% P and 25% Nb", "family": "dipole layers between amorphous silica and largely crystalline hafnia", "design": {"dopant": "Nb", "codopant": "P", "share": 75}, "added_cations_1e14_per_cm2": {"Nb": 1.81, "P": 5.44}, "method": "Learned potentials made this structure. NEP89 quenched the two films, and PET-MAD relaxed them, and then, with every mass set to 25 u, melted the middle of the stack at 5000 K, held it at 3200 K for 4.5 ps, cooled it to 1400 K in 9 ps and then to 100 K, and relaxed it. r²SCAN at 500 eV (PAW, Γ point, dipole correction) then relaxed it for up to 12 steps, towards 0.12 eV/Å. Atoms tagged 0 stayed where the potentials put them, and those tagged 2 moved as one body. The undoped stacks' and crystalline oxides' values were calculated beforehand in the DFT code, with the same PAW files. A threshold shift is the vacuum step of a blank, which is the same stack with a layer of HfO₂, less this stack's. Each film's order is measured by the strongest Bragg peak of its outermost 12 cations, which is 1 in a perfect crystal. With only that many atoms, even a glass has a sizeable peak by chance. They are mostly atoms that are held during the melt, so either film can be less ordered nearer the layer. A cell counts only if a chain of bonds to oxygen joins the silica to the hafnia. By our own rule, a bond is within 1.25 times the sum of two covalent radii, or 3.1 Å for Ag, Cd, Hg, Tl, Pb, Bi and Po. This test wasn't applied to the blank's cells, or to those of the check against measurements. In trials with P alone, no chain of bonds joined the silica to the hafnia in 3 of 16 cells. The shift of such a cell is that of two separate faces with the oxide between them, and not of a bonded gate stack.", "check_against_measurements": "This method missed its check: for six elements, differences between mean shifts were 0.32 V off, where 0.25 was allowed and predicting no change gives 0.44. That supports a large change's direction, and not its size. The other quantities are unchecked. No measured shift was compared for Nb. No measured shift was compared for P.", "limits": "There is no silicon channel, gate metal or fixed charge, and the layer was put at the interface by hand. The potentials have no explicit long-range electrostatics. PET-MAD's energies favour large dipoles more than r²SCAN's do, so it probably exaggerates differences between layers. The slab's free faces can set its gap. The melt's height is fixed by an assumed volume for each oxide, which the added thickness mostly repeats.", "zero_of_the_shifts": "The blank only adds HfO₂ to HfO₂, which should shift nothing, yet its vacuum step lies 0.26 ± 0.05 V from that of the stack with no layer, for an unknown cause. So the zero of these shifts is unsure by about that much, and those from the blank were mostly more negative than the measured ones.", "threshold_shift_of_all_cells_V": {"mean": -0.595, "standard_error": 0.086, "cells": 114, "mean_from_the_stack_with_no_layer": -0.318}, "r2SCAN": {"vacuum_step_hafnia_less_silica_eV": -0.165, "slab_gap_eV": 2.841, "highest_filled_state_shares": {"O": 0.95, "Si": 0.0, "Hf": 0.05, "P": 0.0, "Nb": 0.0}, "lowest_empty_state_shares": {"O": 0.32, "Si": 0.0, "Hf": 0.05, "P": 0.01, "Nb": 0.61}, "threshold_shift_V": -1.48, "largest_force_left_eV_per_angstrom": 0.086, "dopants": {"Nb": {"effective_coordination_number": 4.44, "oxygen_bond_angstrom": 1.914, "share_of_its_oxygens_on_Si": 0.22, "share_of_its_oxygens_on_Hf": 0.56}, "P": {"effective_coordination_number": 3.89, "oxygen_bond_angstrom": 1.539, "share_of_its_oxygens_on_Si": 0.22, "share_of_its_oxygens_on_Hf": 0.65}}, "strongest_Bragg_peak_of_the_outermost": {"Hf": 1.0, "Si": 0.57}, "fewest_bonds_to_cut_to_part_the_films": 4, "Si_O_Si_bridges": 45, "oxygens_on_one_Si": 7, "O_O_bonds": 0}, "structure_from_the_learned_potentials": {"cell_angstrom": [10.5, 10.5, 30.0], "elements": "O O O O O O Si Si Si O O O Si O Si Si Si Si O O O O O Si O O O Si O O Si O O O Si O O O Si O O Si O O O O O Si Si O Si O O O O O Si O O Si O Si O Si Si Si O O Si O O O O Hf Hf O Hf Hf O O Hf O O O Hf O O O O O O O Hf O Hf O O O O O Hf Hf O O O Hf Hf Hf O Hf O Hf O O O Hf O Hf O O O O O Hf O O O O O Hf O O Hf O Hf O O O Hf O O Hf Hf O O O P O P P O O O Nb O O O O P O O O P O P O Nb O O O O O", "tags": "1100110000001101000110000111010110110110110000010000101110000101010101111222211212222121212221212122212221121111211212122121111222121111111122121111111111111111111111111111", "positions_angstrom": [[8.839, 4.357, 11.674], [2.946, 5.989, 10.669], [2.245, 6.961, 5.844], [9.739, 0.756, 5.057], [0.861, 1.108, 10.97], [6.84, 10.183, 10.086], [4.377, 3.445, 6.625], [8.325, 4.834, 6.406], [2.793, 5.748, 6.772], [3.972, 4.904, 5.993], [1.731, 2.239, 8.696], [9.006, 8.667, 5.385], [6.099, 9.306, 13.105], [2.669, 0.105, 14.012], [6.05, 4.673, 8.634], [7.83, 0.331, 11.176], [5.438, 9.182, 6.462], [8.047, 7.608, 6.182], [8.058, 1.578, 6.828], [3.533, 2.049, 12.451], [4.13, 8.126, 10.183], [2.16, 9.079, 7.595], [0.265, 2.458, 6.634], [9.608, 6.411, 8.417], [4.755, 3.789, 8.186], [7.176, 3.951, 9.618], [2.459, 7.328, 13.07], [0.406, 10.065, 11.117], [3.973, 8.956, 5.786], [8.835, 6.856, 12.565], [6.451, 1.424, 6.706], [9.795, 2.93, 9.722], [2.766, 4.726, 12.907], [10.213, 9.863, 7.264], [9.575, 5.783, 11.516], [0.604, 5.919, 11.937], [1.187, 9.284, 5.187], [5.441, 5.936, 9.457], [2.35, 3.228, 12.478], [9.506, 5.06, 7.518], [9.353, 6.22, 9.992], [2.22, 6.03, 12.114], [5.422, 9.258, 8.105], [1.712, 4.614, 7.244], [3.032, 2.526, 6.512], [6.487, 8.022, 6.055], [5.645, 2.652, 5.994], [3.961, 6.643, 9.575], [9.346, 2.083, 5.968], [3.34, 6.514, 8.085], [2.411, 8.58, 6.059], [6.914, 4.845, 7.253], [7.804, 1.952, 11.184], [8.411, 7.38, 7.791], [0.657, 9.267, 9.748], [9.266, 10.26, 10.9], [0.822, 2.413, 10.057], [0.404, 7.352, 8.188], [8.251, 6.157, 5.469], [1.647, 2.975, 7.266], [6.047, 0.08, 5.902], [3.768, 9.465, 11.021], [5.942, 1.275, 8.239], [8.376, 3.292, 10.496], [10.173, 9.781, 5.644], [5.59, 10.486, 9.129], [8.738, 3.546, 5.484], [4.272, 0.173, 10.059], [0.667, 8.96, 8.208], [7.232, 10.306, 12.606], [9.665, 4.761, 16.695], [2.27, 9.591, 11.564], [6.925, 4.022, 17.03], [2.063, 4.377, 23.41], [9.06, 4.371, 23.416], [0.312, 0.236, 23.119], [0.317, 6.961, 24.512], [7.509, 8.61, 20.883], [6.091, 7.032, 20.517], [7.314, 5.486, 23.132], [1.308, 1.383, 18.046], [7.314, 0.237, 23.125], [5.566, 5.817, 24.943], [0.296, 2.957, 22.928], [3.813, 1.708, 24.511], [7.976, 10.112, 16.379], [2.062, 0.568, 24.929], [5.624, 9.519, 21.313], [5.56, 3.005, 24.896], [0.206, 4.472, 18.933], [2.072, 8.261, 24.875], [3.83, 8.21, 22.923], [0.308, 1.709, 24.511], [6.096, 9.496, 14.755], [3.821, 6.963, 24.511], [1.977, 6.877, 21.221], [9.067, 8.258, 24.889], [7.32, 6.29, 18.532], [2.067, 5.821, 24.935], [2.055, 3.007, 24.878], [5.567, 9.622, 23.407], [0.347, 8.09, 20.777], [9.063, 0.563, 24.936], [3.816, 0.237, 23.117], [5.571, 8.259, 24.886], [7.946, 5.774, 16.741], [3.753, 9.999, 20.675], [5.566, 4.372, 23.419], [10.459, 10.483, 17.163], [3.86, 3.246, 20.422], [3.945, 7.978, 19.61], [7.493, 5.4, 20.542], [5.558, 0.562, 24.934], [7.332, 1.734, 18.084], [9.927, 9.116, 19.037], [7.311, 1.709, 24.518], [4.634, 6.663, 17.35], [9.062, 9.622, 23.409], [4.748, 9.569, 17.592], [9.07, 5.815, 24.94], [3.821, 2.958, 22.93], [2.066, 4.033, 21.351], [3.818, 5.485, 23.126], [8.725, 0.232, 18.352], [5.212, 3.084, 18.71], [5.385, 4.627, 21.276], [2.709, 0.494, 16.68], [9.054, 3.006, 24.894], [7.309, 2.956, 22.933], [2.065, 9.626, 23.403], [8.844, 7.002, 20.75], [0.313, 5.483, 23.126], [3.887, 6.5, 21.12], [10.106, 1.572, 19.312], [0.334, 3.278, 20.606], [9.191, 4.319, 21.267], [7.505, 3.76, 19.424], [7.258, 9.341, 18.996], [2.867, 6.529, 18.157], [3.516, 5.284, 19.547], [0.311, 8.208, 22.926], [7.319, 6.962, 24.518], [5.775, 7.801, 18.446], [7.32, 8.207, 22.928], [1.606, 5.372, 17.035], [2.656, 10.256, 18.886], [6.677, 3.124, 18.289], [6.852, 7.832, 16.481], [3.135, 1.6, 13.973], [0.47, 4.405, 17.419], [7.626, 5.982, 14.608], [4.692, 9.434, 12.398], [4.219, 1.353, 20.615], [0.281, 8.48, 17.373], [9.201, 9.525, 21.352], [0.851, 2.992, 16.952], [8.316, 8.388, 14.525], [1.076, 7.426, 18.814], [7.822, 7.132, 13.669], [0.849, 8.626, 15.216], [1.54, 3.448, 11.099], [1.766, 2.472, 13.856], [7.295, 9.023, 15.643], [4.148, 1.962, 14.948], [3.26, 9.828, 17.486], [0.169, 9.411, 12.655], [1.673, 8.994, 13.66], [1.895, 9.557, 21.297], [2.521, 8.502, 17.097], [9.464, 7.376, 16.857], [6.544, 7.679, 12.977], [2.093, 2.519, 19.448]]}, "structure_after_r2SCAN": {"cell_angstrom": [10.5, 10.5, 30.0], "elements": "O O O O O O Si Si Si O O O Si O Si Si Si Si O O O O O Si O O O Si O O Si O O O Si O O O Si O O Si O O O O O Si Si O Si O O O O O Si O O Si O Si O Si Si Si O O Si O O O O Hf Hf O Hf Hf O O Hf O O O Hf O O O O O O O Hf O Hf O O O O O Hf Hf O O O Hf Hf Hf O Hf O Hf O O O Hf O Hf O O O O O Hf O O O O O Hf O O Hf O Hf O O O Hf O O Hf Hf O O O P O P P O O O Nb O O O O P O O O P O P O Nb O O O O O", "tags": "1100110000001101000110000111010110110110110000010000101110000101010101111222211212222121212221212122212221121111211212122121111222121111111122121111111111111111111111111111", "positions_angstrom": [[8.857, 4.326, 11.661], [2.961, 5.942, 10.636], [2.245, 6.961, 5.844], [9.739, 0.756, 5.057], [0.872, 1.089, 10.972], [6.875, 10.164, 10.058], [4.377, 3.445, 6.625], [8.325, 4.834, 6.406], [2.793, 5.748, 6.772], [3.972, 4.904, 5.993], [1.731, 2.239, 8.696], [9.006, 8.667, 5.385], [6.118, 9.251, 13.096], [2.7, 0.079, 13.941], [6.05, 4.673, 8.634], [7.838, 0.31, 11.176], [5.438, 9.182, 6.462], [8.047, 7.608, 6.182], [8.058, 1.578, 6.828], [3.582, 2.026, 12.402], [4.134, 8.11, 10.172], [2.16, 9.079, 7.595], [0.265, 2.458, 6.634], [9.608, 6.411, 8.417], [4.755, 3.789, 8.186], [7.178, 3.938, 9.608], [2.511, 7.295, 13.009], [0.423, 10.044, 11.125], [3.973, 8.956, 5.786], [8.874, 6.837, 12.507], [6.451, 1.424, 6.706], [9.799, 2.906, 9.715], [2.816, 4.691, 12.881], [10.213, 9.863, 7.264], [9.606, 5.743, 11.499], [0.636, 5.86, 11.915], [1.187, 9.284, 5.187], [5.454, 5.94, 9.447], [2.399, 3.193, 12.46], [9.506, 5.06, 7.518], [9.368, 6.196, 9.982], [2.251, 5.985, 12.09], [5.422, 9.258, 8.105], [1.712, 4.614, 7.244], [3.032, 2.526, 6.512], [6.487, 8.022, 6.055], [5.645, 2.652, 5.994], [3.97, 6.631, 9.57], [9.346, 2.083, 5.968], [3.34, 6.514, 8.085], [2.411, 8.58, 6.059], [6.914, 4.845, 7.253], [7.793, 1.932, 11.165], [8.411, 7.38, 7.791], [0.638, 9.263, 9.74], [9.28, 10.253, 10.928], [0.824, 2.392, 10.062], [0.404, 7.352, 8.188], [8.251, 6.157, 5.469], [1.647, 2.975, 7.266], [6.047, 0.08, 5.902], [3.785, 9.443, 11.02], [5.942, 1.275, 8.239], [8.376, 3.271, 10.488], [10.173, 9.781, 5.644], [5.609, 10.48, 9.132], [8.738, 3.546, 5.484], [4.303, 0.158, 10.074], [0.667, 8.96, 8.208], [7.219, 10.28, 12.588], [9.765, 4.601, 16.633], [2.279, 9.575, 11.523], [7.04, 3.855, 16.93], [2.191, 4.166, 23.329], [9.188, 4.16, 23.335], [0.439, 0.025, 23.038], [0.444, 6.75, 24.431], [7.629, 8.424, 20.814], [6.213, 6.839, 20.436], [7.442, 5.275, 23.05], [1.414, 1.21, 17.973], [7.442, 0.026, 23.044], [5.693, 5.606, 24.862], [0.423, 2.746, 22.846], [3.94, 1.497, 24.43], [8.058, 10.008, 16.323], [2.189, 0.357, 24.848], [5.74, 9.319, 21.228], [5.688, 2.794, 24.815], [0.341, 4.29, 18.858], [2.199, 8.05, 24.794], [3.958, 7.999, 22.842], [0.435, 1.498, 24.43], [6.142, 9.404, 14.745], [3.949, 6.752, 24.43], [2.097, 6.681, 21.14], [9.195, 8.047, 24.808], [7.447, 6.121, 18.442], [2.195, 5.61, 24.854], [2.182, 2.796, 24.796], [5.694, 9.411, 23.326], [0.466, 7.892, 20.696], [9.191, 0.352, 24.855], [3.943, 0.026, 23.036], [5.699, 8.048, 24.805], [8.052, 5.62, 16.661], [3.869, 9.797, 20.591], [5.694, 4.161, 23.338], [10.548, 10.32, 17.1], [3.988, 3.05, 20.334], [4.052, 7.781, 19.538], [7.622, 5.217, 20.464], [5.685, 0.351, 24.853], [7.456, 1.577, 18.0], [10.056, 8.94, 18.965], [7.438, 1.498, 24.437], [4.759, 6.49, 17.277], [9.19, 9.411, 23.328], [4.846, 9.405, 17.561], [9.197, 5.604, 24.859], [3.948, 2.747, 22.849], [2.201, 3.842, 21.267], [3.946, 5.274, 23.045], [8.833, 0.07, 18.299], [5.336, 2.915, 18.612], [5.506, 4.422, 21.19], [2.838, 0.319, 16.607], [9.181, 2.795, 24.813], [7.436, 2.744, 22.852], [2.192, 9.416, 23.322], [8.976, 6.818, 20.665], [0.44, 5.272, 23.044], [3.998, 6.295, 21.052], [10.229, 1.401, 19.247], [0.458, 3.09, 20.538], [9.317, 4.129, 21.186], [7.626, 3.607, 19.32], [7.389, 9.162, 18.925], [2.991, 6.335, 18.074], [3.623, 5.094, 19.458], [0.438, 7.997, 22.845], [7.446, 6.752, 24.437], [5.88, 7.629, 18.39], [7.448, 7.996, 22.847], [1.715, 5.193, 16.942], [2.726, 10.059, 18.812], [6.798, 2.964, 18.19], [6.942, 7.716, 16.428], [3.206, 1.55, 13.926], [0.577, 4.232, 17.342], [7.672, 5.896, 14.518], [4.701, 9.374, 12.4], [4.325, 1.151, 20.488], [0.398, 8.313, 17.321], [9.312, 9.349, 21.265], [0.952, 2.818, 16.872], [8.361, 8.315, 14.469], [1.197, 7.238, 18.738], [7.856, 7.073, 13.616], [0.932, 8.545, 15.173], [1.556, 3.417, 11.101], [1.851, 2.444, 13.85], [7.36, 8.923, 15.611], [4.256, 1.87, 14.873], [3.358, 9.652, 17.425], [0.194, 9.35, 12.64], [1.717, 8.946, 13.622], [2.013, 9.366, 21.216], [2.633, 8.326, 17.016], [9.577, 7.224, 16.769], [6.579, 7.632, 12.923], [2.214, 2.332, 19.359]]}, "notes_on_the_results": {"note": "This is one small cell. Its step scatters from cell to cell by 0.6 to 1.2 V, depending on the layer, so only the mean of many is a prediction. A state's shares are as the DFT code divides it among the atoms, and another division would give other shares. In 30 of the 114 cells in the mean, cutting 3 bonds or fewer would part the two films. The other 84 have a mean shift of −0.62 ± 0.10 V."}, "run_times": ["melt and quench of 2 cells with the learned potential PET-MAD, 64 runs (172 atoms): 2,128 to 6,033 s each on 4 vCPUs (AMD EPYC, Intel Xeon).", "r²SCAN relaxation, 127 runs (172 atoms): 105 to 955 s each on 16 vCPUs (AMD EPYC, Intel Xeon).", "HSE06 single point, 3 runs (172 atoms): 422 to 523 s each on 16 vCPUs (AMD EPYC, Intel Xeon)."]}